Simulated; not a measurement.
{"formula": "C18H20O2", "space_group": "P-1", "property": "effective masses", "method": {"name": "r²SCAN+rVV10 without spin–orbit coupling or phonons, as the bare bands' conductivity masses, averaged over each edge's carriers at 300 K", "program": "The DFT code and BoltzTraP2 26.3.1"}, "notes": ["A carrier's mass is the harmonic mean over directions.", "The distance to the next band is the least at one k-point, among the states within 0.1 eV of the edge.", "Values are capped at 50 mₑ. A heavier mass is only rough, and the interpolation's noise can make it far too light.", "Coordinates of k are in the reciprocal axes of the conventional cell.", "The remaining notes are on the crystal's structure and ground state.", "In a crystal of molecules, the gap in r²SCAN+rVV10 was typically 35 to 45% narrower than by G₀W₀ in our tests."], "values": {"electron_mass_mₑ": 7.1, "electron_masses_by_direction_mₑ": {"at 3° from b": 2.9, "at 6° from the normal to the ab plane": 18, "at 12° from the normal to the bc plane": "over 50"}, "electron_density_of_states_mass_mₑ": 7.1, "effective_density_of_conduction_states_at_300_K_per_cm3": 4.8e+20, "conduction_bottom_at": "zone-boundary point k = (0, 0.5, 0)", "distance_to_the_next_conduction_band_eV": 0.03, "hole_mass_mₑ": 7.5, "hole_masses_by_direction_mₑ": {"at 10° from the normal to the ac plane": 3.4, "at 5° from [101]": 10, "at 18° from a": "over 50"}, "hole_density_of_states_mass_mₑ": 8.5, "effective_density_of_valence_states_at_300_K_per_cm3": 6.3e+20, "valence_top_at": "zone-boundary point k = (0, 0, 0.5)", "distance_to_the_next_valence_band_eV": 0.02}, "structure": {"cell": {"a": 6.122, "b": 10.753, "c": 11.197, "alpha": 101.13, "beta": 104.16, "gamma": 103.27}, "sites": [["C", "2i", 0.0374, 0.234, 0.0777], ["C", "2i", 0.0506, 0.3791, 0.6078], ["C", "2i", 0.065, 0.3248, 0.9898], ["C", "2i", 0.0703, 0.9454, 0.7683], ["C", "2i", 0.0882, 0.4396, 0.3136], ["C", "2i", 0.1127, 0.0347, 0.6957], ["C", "2i", 0.1287, 0.5607, 0.3992], ["C", "2i", 0.1275, 0.6233, 0.7814], ["C", "2i", 0.1568, 0.712, 0.1234], ["C", "2i", 0.1711, 0.761, 0.8694], ["C", "2i", 0.209, 0.8609, 0.7903], ["C", "2i", 0.2674, 0.4395, 0.7002], ["C", "2i", 0.2987, 0.0426, 0.6436], ["C", "2i", 0.3032, 0.5598, 0.7859], ["C", "2i", 0.3714, 0.7114, 0.0777], ["C", "2i", 0.3925, 0.7994, 0.9867], ["C", "2i", 0.3928, 0.8693, 0.7354], ["C", "2i", 0.4395, 0.9585, 0.6638], ["H", "2i", 0.0068, 0.1318, 0.0235], ["H", "2i", 0.0018, 0.0992, 0.6797], ["H", "2i", 0.0754, 0.0569, 0.1925], ["H", "2i", 0.1286, 0.7728, 0.5384], ["H", "2i", 0.1015, 0.4276, 0.044], ["H", "2i", 0.1366, 0.6445, 0.184], ["H", "2i", 0.1833, 0.8117, 0.1823], ["H", "2i", 0.2001, 0.2584, 0.1561], ["H", "2i", 0.2161, 0.3196, 0.9555], ["H", "2i", 0.2288, 0.393, 0.3231], ["H", "2i", 0.2279, 0.1726, 0.5563], ["H", "2i", 0.2975, 0.6075, 0.4723], ["H", "2i", 0.3577, 0.6095, 0.0306], ["H", "2i", 0.4073, 0.3927, 0.7047], ["H", "2i", 0.4171, 0.9017, 0.0383], ["H", "2i", 0.4204, 0.0383, 0.3799], ["H", "2i", 0.4735, 0.6037, 0.8574], ["H", "2i", 0.4501, 0.1982, 0.0434], ["H", "2i", 0.5013, 0.803, 0.7477], ["H", "2i", 0.4683, 0.2535, 0.8413], ["O", "2i", 0.0249, 0.261, 0.526], ["O", "2i", 0.3519, 0.1292, 0.5748]], "relaxed_in": "r²SCAN+rVV10", "starting_structure": "a measured one from the Crystallography Open Database"}, "ground_state": {"method": "r²SCAN+rVV10", "program": "dft", "energy_above_hull_meV_per_atom": 132, "magnetic_order": "none"}, "notes_on_the_results": {"notes": ["Electrons, whose edge lies at the zone-boundary point k = (0, 0.5, 0): 2.90 mₑ at 3° from b, 17.9 at 6° from the normal to the ab plane and 51 at 12° from the normal to the bc plane, with a harmonic mean of 7.13. Their density-of-states mass, with all bands and valleys, is 7.14 mₑ. At the edge's own wavevector, the next band lies 0.18 eV higher. Among the states within 0.1 eV of the edge, that vertical distance falls to about 0.03 eV.", "Holes, whose edge lies at the zone-boundary point k = (0, 0, 0.5): 3.40 mₑ at 10° from the normal to the ac plane, 10.1 at 5° from [101] and 250 at 18° from a, with a harmonic mean of 7.55. Their density-of-states mass, with all bands and valleys, is 8.54 mₑ. At the edge's own wavevector, the next band lies 0.18 eV lower. Among the states within 0.1 eV of the edge, that vertical distance falls to about 0.02 eV."], "on_the_method": {"known_error": "We have no test on crystals of molecules or on bands as narrow as its electrons' and holes', whose masses depend strongly on the functional, and whose real carriers often hop as small polarons."}}, "run_times": {"this_property": ["r²SCAN+rVV10 single point with band energies, 5 runs (80 atoms, 16 k-points): from 16 s (bands at 50 k-points) to 1.8 min (bands at 320 k-points) on 16 vCPUs, summing to 6.0 min.", "BoltzTraP2, band interpolation and Boltzmann transport (80 atoms, 9 bands, 344 irreducible k-points): 5 s on 4 vCPUs (AMD EPYC).", "Together these used 96 vCPU-minutes."]}}